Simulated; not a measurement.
{"material": "amorphous SiO₂/largely crystalline HfO₂ with an oxide layer of C", "family": "dipole layers between amorphous silica and largely crystalline hafnia", "design": {"dopant": "C", "codopant": null, "share": 50}, "added_cations_1e14_per_cm2": {"C": 7.26}, "method": "Learned potentials made this structure. NEP89 quenched the two films, and PET-MAD relaxed them, and then, with every mass set to 25 u, melted the middle of the stack at 5000 K, held it at 3200 K for 4.5 ps, cooled it to 1400 K in 9 ps and then to 100 K, and relaxed it. r²SCAN at 500 eV (PAW, Γ point, dipole correction) then relaxed it for up to 12 steps, towards 0.12 eV/Å. Atoms tagged 0 stayed where the potentials put them, and those tagged 2 moved as one body. The undoped stacks' and crystalline oxides' values were calculated beforehand in the DFT code, with the same PAW files. A threshold shift is the vacuum step of a blank, which is the same stack with a layer of HfO₂, less this stack's. In trials with C alone, no chain of bonds joined the silica to the hafnia in 12 of 16 cells. The shift of such a cell is that of two separate faces with the oxide between them, and not of a bonded gate stack. About half of the carbon was free CO₂.", "check_against_measurements": "This method missed its check: for six elements, differences between mean shifts were 0.32 V off, where 0.25 was allowed and predicting no change gives 0.44. That supports a large change's direction, and not its size. The other quantities are unchecked. No measured shift was compared for C.", "limits": "There is no silicon channel, gate metal or fixed charge, and the layer was put at the interface by hand. The potentials have no explicit long-range electrostatics. PET-MAD's energies favour large dipoles more than r²SCAN's do, so it probably exaggerates differences between layers. The slab's free faces can set its gap. The melt's height is fixed by an assumed volume for each oxide, which the added thickness mostly repeats.", "note": "This is one small glass. Its step scatters from glass to glass by 0.6 to 1.2 V, depending on the layer, so only the mean of many is a prediction. A state's shares are as the DFT code divides it among the atoms, and another division would give other shares.", "zero_of_the_shifts": "The blank only adds HfO₂ to HfO₂, which should shift nothing, yet its vacuum step lies 0.26 ± 0.05 V from that of the stack with no layer, for an unknown cause. So the zero of these shifts is unsure by about that much, and those from the blank were mostly more negative than the measured ones.", "r2SCAN": {"vacuum_step_hafnia_less_silica_eV": 0.509, "slab_gap_eV": 3.318, "highest_filled_state_shares": {"Si": 0.0, "O": 0.95, "Hf": 0.05, "C": 0.0}, "lowest_empty_state_shares": {"Si": 0.32, "O": 0.66, "Hf": 0.0, "C": 0.02}, "threshold_shift_V": -2.911, "largest_force_left_eV_per_angstrom": 0.352, "dopants": {"C": {"effective_coordination_number": 2.27, "oxygen_bond_angstrom": 1.203, "share_of_its_oxygens_on_Si": 0.21, "share_of_its_oxygens_on_Hf": 0.26}}, "Si_O_Si_bridges": 46, "oxygens_on_one_Si": 4, "O_O_bonds": 0}, "structure_from_the_learned_potentials": {"cell_angstrom": [10.5, 10.5, 30.0], "elements": "Si O O O O O Si Si Si O O Si O O O O Si O Si O O Si Si O O O Si O O Si O O Si Si O Si O Si O O Si Si Si O O O O O Si O O O O O O O O O Si O O O Si O Si O Si O O O Si O Hf Hf Hf O O O O O O O O O O O O Hf Hf Hf O O Hf Hf Hf O Hf Hf O Hf Hf O O O O O Hf O O O Hf Hf O Hf O O O Hf O Hf O O O O O O O O Hf O O O O O O Hf Hf Hf O Hf O O O O C O O O C O O O O O O O O C C C C O O O O O C C", "tags": "111000101110100101011000000101000111100011001001010100101011011010010101222211222112211111121122212121211122111121112212211112222212212122211122111111111111111111111111", "positions_angstrom": [[9.484, 6.176, 10.81], [8.968, 5.138, 9.702], [4.805, 9.726, 9.895], [1.648, 9.165, 5.472], [3.771, 7.743, 5.094], [7.476, 1.032, 5.735], [2.257, 2.196, 11.698], [8.667, 5.42, 8.148], [4.704, 6.234, 14.584], [1.434, 0.91, 12.222], [5.099, 3.683, 11.178], [5.131, 8.196, 5.881], [9.926, 9.5, 11.871], [7.151, 5.95, 8.028], [3.136, 3.356, 7.038], [8.794, 5.765, 12.249], [9.757, 3.975, 6.126], [7.177, 4.528, 13.12], [4.71, 3.02, 7.01], [3.355, 1.89, 10.485], [1.908, 4.486, 9.097], [0.182, 9.459, 6.088], [2.316, 7.725, 5.791], [6.136, 0.165, 7.757], [9.752, 8.157, 5.751], [8.655, 4.036, 7.315], [6.038, 0.501, 6.198], [2.252, 9.301, 11.101], [9.465, 2.635, 5.321], [1.63, 4.764, 10.668], [4.958, 1.707, 6.072], [1.26, 6.576, 5.371], [10.224, 6.617, 5.936], [3.778, 8.778, 10.725], [3.162, 2.932, 12.836], [4.879, 2.447, 10.128], [3.22, 6.925, 15.08], [5.891, 5.716, 7.04], [1.317, 1.88, 8.339], [0.708, 3.971, 6.843], [6.191, 10.476, 9.409], [4.007, 4.213, 12.279], [0.189, 0.71, 8.498], [9.818, 6.382, 7.507], [7.382, 8.725, 12.342], [0.458, 9.828, 7.664], [9.933, 0.17, 5.372], [6.062, 1.346, 10.294], [9.016, 1.282, 6.089], [1.153, 3.308, 11.23], [6.062, 6.858, 5.866], [0.193, 0.326, 10.021], [9.345, 1.273, 7.709], [4.539, 5.926, 7.931], [3.526, 7.504, 9.77], [2.402, 7.455, 7.401], [7.602, 9.81, 9.992], [9.585, 5.311, 5.198], [0.848, 10.172, 11.343], [2.983, 5.182, 11.463], [4.741, 8.423, 7.452], [7.044, 4.666, 16.058], [8.492, 9.022, 11.148], [5.104, 2.772, 8.554], [6.126, 7.717, 12.536], [5.697, 9.625, 5.375], [1.774, 3.389, 7.908], [0.574, 5.964, 10.95], [5.662, 4.224, 6.44], [4.523, 5.036, 13.568], [3.788, 7.325, 8.208], [4.69, 8.257, 11.997], [4.392, 4.568, 24.466], [7.892, 9.821, 24.484], [6.142, 1.904, 23.369], [7.892, 0.789, 23.092], [2.622, 7.416, 21.196], [2.739, 6.532, 17.272], [6.143, 8.527, 24.853], [4.393, 3.316, 22.881], [7.896, 8.57, 22.899], [0.825, 7.474, 19.26], [2.639, 4.722, 20.988], [6.14, 5.716, 24.899], [6.138, 0.47, 24.905], [4.405, 5.108, 19.267], [6.13, 2.168, 21.185], [2.628, 6.224, 19.521], [4.377, 8.926, 20.768], [6.143, 6.222, 19.653], [6.172, 7.422, 21.264], [4.392, 0.788, 23.084], [9.626, 6.177, 19.594], [0.888, 3.622, 20.724], [4.391, 9.823, 24.481], [0.891, 0.79, 23.085], [0.892, 4.57, 24.471], [7.888, 3.599, 20.741], [4.394, 8.568, 22.898], [6.291, 0.905, 19.54], [7.89, 4.568, 24.47], [5.951, 1.826, 13.39], [2.642, 0.473, 24.902], [7.972, 2.219, 19.275], [7.865, 5.024, 19.221], [0.877, 5.028, 19.206], [2.643, 7.158, 23.378], [9.638, 3.276, 24.844], [9.627, 2.183, 21.263], [0.786, 2.215, 19.289], [4.401, 3.67, 20.762], [0.858, 8.8, 20.752], [9.645, 8.529, 24.855], [7.904, 8.82, 20.751], [9.636, 4.714, 21.016], [4.831, 2.548, 19.029], [7.892, 6.044, 23.086], [9.641, 1.907, 23.373], [7.96, 10.237, 19.179], [9.643, 7.16, 23.379], [2.644, 5.717, 24.899], [2.547, 9.93, 21.001], [0.8, 10.228, 19.173], [9.625, 7.397, 21.229], [2.727, 2.186, 21.083], [2.643, 3.277, 24.837], [0.887, 3.316, 22.887], [9.643, 0.472, 24.906], [2.642, 1.906, 23.368], [7.891, 3.317, 22.884], [3.266, 1.718, 17.678], [9.642, 5.717, 24.899], [0.893, 6.041, 23.085], [9.637, 9.955, 21.075], [0.892, 8.567, 22.897], [9.625, 0.928, 19.665], [0.892, 9.823, 24.48], [6.142, 7.159, 23.378], [6.141, 3.275, 24.838], [2.441, 0.874, 19.523], [6.143, 4.731, 21.07], [4.358, 0.016, 19.43], [4.393, 6.042, 23.08], [2.642, 8.529, 24.851], [4.503, 1.856, 17.924], [2.163, 3.972, 15.698], [5.345, 9.895, 14.88], [9.385, 7.201, 16.622], [7.052, 1.589, 13.114], [0.908, 2.023, 15.739], [9.878, 9.337, 15.862], [4.461, 7.585, 19.297], [5.829, 7.263, 14.086], [6.624, 6.294, 11.821], [5.483, 1.294, 17.385], [4.692, 5.887, 16.247], [6.201, 9.934, 20.988], [9.635, 8.274, 16.246], [3.469, 6.455, 16.312], [8.162, 4.375, 15.957], [4.352, 10.491, 14.791], [9.281, 4.093, 15.869], [3.349, 0.555, 14.677], [8.146, 1.325, 12.839], [7.88, 7.468, 19.267], [8.994, 7.656, 10.414], [7.508, 5.451, 12.444], [1.537, 2.992, 15.721]]}, "structure_after_r2SCAN": {"cell_angstrom": [10.5, 10.5, 30.0], "elements": "Si O O O O O Si Si Si O O Si O O O O Si O Si O O Si Si O O O Si O O Si O O Si Si O Si O Si O O Si Si Si O O O O O Si O O O O O O O O O Si O O O Si O Si O Si O O O Si O Hf Hf Hf O O O O O O O O O O O O Hf Hf Hf O O Hf Hf Hf O Hf Hf O Hf Hf O O O O O Hf O O O Hf Hf O Hf O O O Hf O Hf O O O O O O O O Hf O O O O O O Hf Hf Hf O Hf O O O O C O O O C O O O O O O O O C C C C O O O O O C C", "tags": "111000101110100101011000000101000111100011001001010100101011011010010101222211222112211111121122212121211122111121112212211112222212212122211122111111111111111111111111", "positions_angstrom": [[9.525, 6.148, 10.811], [8.989, 5.126, 9.693], [4.86, 9.707, 9.889], [1.648, 9.165, 5.472], [3.771, 7.743, 5.094], [7.476, 1.032, 5.735], [2.327, 2.173, 11.735], [8.667, 5.42, 8.148], [4.699, 6.368, 14.461], [1.501, 0.884, 12.238], [5.156, 3.657, 11.182], [5.131, 8.196, 5.881], [9.984, 9.482, 11.841], [7.151, 5.95, 8.028], [3.136, 3.356, 7.038], [8.834, 5.733, 12.242], [9.757, 3.975, 6.126], [7.201, 4.452, 13.02], [4.71, 3.02, 7.01], [3.408, 1.862, 10.506], [1.909, 4.467, 9.106], [0.182, 9.459, 6.088], [2.316, 7.725, 5.791], [6.136, 0.165, 7.757], [9.752, 8.157, 5.751], [8.655, 4.036, 7.315], [6.038, 0.501, 6.198], [2.305, 9.3, 11.089], [9.465, 2.635, 5.321], [1.67, 4.728, 10.687], [4.958, 1.707, 6.072], [1.26, 6.576, 5.371], [10.224, 6.617, 5.936], [3.825, 8.77, 10.723], [3.242, 2.922, 12.854], [4.921, 2.43, 10.131], [3.239, 7.219, 14.658], [5.891, 5.716, 7.04], [1.317, 1.88, 8.339], [0.708, 3.971, 6.843], [6.236, 10.463, 9.401], [4.072, 4.209, 12.284], [0.189, 0.71, 8.498], [9.818, 6.382, 7.507], [7.439, 8.733, 12.282], [0.458, 9.828, 7.664], [9.933, 0.17, 5.372], [6.113, 1.335, 10.275], [9.016, 1.282, 6.089], [1.216, 3.274, 11.261], [6.062, 6.858, 5.866], [0.248, 0.334, 10.021], [9.345, 1.273, 7.709], [4.539, 5.926, 7.931], [3.541, 7.507, 9.764], [2.402, 7.455, 7.401], [7.667, 9.793, 9.937], [9.585, 5.311, 5.198], [0.906, 10.168, 11.342], [3.038, 5.148, 11.441], [4.741, 8.423, 7.452], [6.884, 5.021, 15.961], [8.558, 9.014, 11.107], [5.104, 2.772, 8.554], [6.203, 7.709, 12.488], [5.697, 9.625, 5.375], [1.774, 3.389, 7.908], [0.609, 5.922, 10.961], [5.662, 4.224, 6.44], [4.592, 5.089, 13.526], [3.788, 7.325, 8.208], [4.753, 8.217, 11.958], [4.282, 5.512, 24.016], [7.782, 10.765, 24.034], [6.032, 2.848, 22.919], [7.782, 1.733, 22.642], [2.518, 8.369, 20.764], [2.536, 7.242, 16.829], [6.034, 9.47, 24.403], [4.283, 4.259, 22.431], [7.786, 9.514, 22.449], [0.743, 8.395, 18.818], [2.525, 5.65, 20.593], [6.03, 6.66, 24.449], [6.029, 1.414, 24.455], [4.281, 6.021, 18.856], [6.011, 3.1, 20.729], [2.514, 7.125, 19.147], [4.26, 9.852, 20.311], [6.029, 7.142, 19.221], [6.05, 8.37, 20.803], [4.282, 1.732, 22.634], [9.514, 7.077, 19.154], [0.775, 4.533, 20.283], [4.282, 10.767, 24.031], [0.782, 1.733, 22.635], [0.782, 5.514, 24.022], [7.77, 4.518, 20.295], [4.284, 9.512, 22.448], [6.177, 1.817, 19.092], [7.781, 5.512, 24.02], [6.074, 1.537, 13.391], [2.532, 1.416, 24.452], [7.846, 3.135, 18.827], [7.744, 5.926, 18.761], [0.783, 5.934, 18.788], [2.534, 8.102, 22.928], [9.529, 4.22, 24.395], [9.517, 3.117, 20.802], [0.677, 3.132, 18.835], [4.294, 4.59, 20.33], [0.747, 9.736, 20.305], [9.535, 9.473, 24.405], [7.796, 9.747, 20.299], [9.517, 5.634, 20.56], [4.761, 3.482, 18.568], [7.783, 6.988, 22.636], [9.531, 2.851, 22.923], [7.847, 11.152, 18.723], [9.534, 8.104, 22.93], [2.534, 6.661, 24.449], [2.436, 10.878, 20.548], [0.691, 11.142, 18.712], [9.519, 8.339, 20.765], [2.631, 3.119, 20.606], [2.533, 4.221, 24.387], [0.778, 4.26, 22.437], [9.533, 1.416, 24.456], [2.532, 2.85, 22.918], [7.782, 4.261, 22.434], [3.169, 2.702, 17.23], [9.532, 6.661, 24.449], [0.784, 6.985, 22.635], [9.524, 10.894, 20.624], [0.782, 9.511, 22.448], [9.513, 1.848, 19.215], [0.782, 10.767, 24.03], [6.033, 8.103, 22.928], [6.031, 4.218, 24.388], [2.331, 1.793, 19.062], [6.039, 5.666, 20.632], [4.245, 0.913, 18.941], [4.284, 6.986, 22.631], [2.532, 9.473, 24.402], [4.414, 2.814, 17.463], [1.763, 4.604, 15.224], [5.459, 9.848, 15.718], [9.683, 7.41, 16.726], [7.16, 1.463, 12.99], [0.862, 2.471, 15.337], [10.574, 9.378, 15.876], [4.325, 8.498, 18.84], [5.934, 7.31, 14.04], [6.682, 6.281, 11.783], [5.374, 2.234, 16.898], [4.461, 6.203, 16.11], [6.085, 10.87, 20.534], [10.154, 8.41, 16.331], [3.316, 6.92, 15.973], [7.957, 4.618, 16.13], [4.487, 10.42, 15.429], [9.038, 4.221, 16.254], [3.504, 0.441, 15.096], [8.243, 1.363, 12.583], [7.767, 8.381, 18.824], [9.053, 7.631, 10.4], [7.542, 5.407, 12.401], [1.322, 3.531, 15.305]]}, "run_times": ["melt and quench of 2 cells with the learned potential PET-MAD, 64 runs (168 atoms): 2,936 to 5,599 s each on 4 vCPUs (AMD EPYC).", "r²SCAN relaxation, 125 runs (168 atoms): 223 to 1,000 s each on 16 vCPUs (AMD EPYC, Intel Xeon).", "HSE06 single point, 3 runs (168 atoms): 396 to 629 s each on 16 vCPUs (AMD EPYC).", "r²SCAN relaxation (168 atoms): 431 s on 16 vCPUs (AMD EPYC)."]}